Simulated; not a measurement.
{"formula": "HfZrTi", "space_group": "P-6m2", "property": "electric field gradients and quadrupole couplings", "method": {"name": "r²SCAN", "program": "dft", "known_error": "In our tests on 74 crystals, none a known magnet or with a U, 83 quadrupole couplings lay typically 10% from the measured ones, but small ones can be far off, and in four salts with nearly degenerate d orbitals Fe's Mössbauer splittings were mostly 1.6 to 3 times too large."}, "notes": ["The gradients are for atoms at rest. Vzz is the tensor's principal value of largest size. A coupling is the size of eQVzz/h, for the isotope's tabulated quadrupole moment Q (Stone, IAEA, INDC(NDS)-0833, 2021).", "Spin–orbit coupling is left out, which can move the gradients at and beside Hf. In our tests it moved some heavy elements' by next to nothing, and Bi's in Bi₂Se₃ by over half.", "The gradients are those of the magnetic state, whose order, uneven filling of the orbitals or slight distortion can give a site a gradient or an asymmetry that the structure's symmetry forbids. Where it makes a site's atoms differ, the largest is given. An NQR line leaves out the hyperfine field of that order, which would split it."], "caution": "Some of these results are doubtful; see the notes after them.", "values": {"sites": {"Hf": {"Vzz_1e21_V_per_m2": -5.04, "asymmetry": 0.0, "isotope": "177Hf", "quadrupole_coupling_size_MHz": 411, "highest_NQR_line_MHz": 88.1}, "Zr": {"Vzz_1e21_V_per_m2": -3.64, "asymmetry": 0.0, "isotope": "91Zr", "quadrupole_coupling_size_MHz": 15.5, "highest_NQR_line_MHz": 4.65}, "Ti": {"Vzz_1e21_V_per_m2": -0.65, "asymmetry": 0.0, "Vzz_axis": "along c (towards a neighbouring Ti)", "isotope": "49Ti", "quadrupole_coupling_size_MHz": 3.9, "highest_NQR_line_MHz": 0.835}}}, "structure": {"cell": {"a": 4.864, "c": 3.057}, "sites": [["Hf", "1a", 0, 0, 0], ["Zr", "1d", "1/3", "2/3", 0.5], ["Ti", "1f", "2/3", "1/3", 0.5]], "relaxed_in": "r²SCAN", "starting_structure": "a calculated one from the Open Quantum Materials Database"}, "ground_state": {"method": "r²SCAN", "program": "dft", "energy_above_hull_meV_per_atom": 47, "magnetic_order": "ferromagnetic", "kind_of_order_is_decided_in_this_method": false}, "notes_on_the_results": {"notes": ["At Hf and Zr, a coarser mesh of k-points may change the gradient by up to a quarter, or by 0.04 × 10²¹ V/m² where it is small.", "The remaining notes are on the crystal's structure and ground state.", "Another structure of this formula, one from OQMD in space group P6_3/mmc, lies 31 meV per atom below the crystal.", "The magnetic order is undecided, since the lowest states are too close to rank with confidence. DFT often gives a metal weak moments that the real one lacks, so this one's may not be real."]}, "run_times": {"this_property": ["r²SCAN single point with electric field gradients (3 atoms, 19,044 k-points, spin-polarised): 2.4 min on 16 vCPUs (Intel Xeon).", "r²SCAN single point with electric field gradients (3 atoms, 7,803 k-points, spin-polarised): 3.9 min on 4 vCPUs (Intel Xeon).", "Together these used 53 vCPU-minutes."]}}